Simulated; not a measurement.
{"formula": "Ca4CuAgN2", "space_group": "Amm2", "property": "orbital make-up of the electronic states", "method": {"name": "r²SCAN, with Löwdin's projections of the states", "program": "our DFT code", "known_error": "In our tests on 61 crystals, our DFT code and VASP agreed within 0.05 eV on a centre and 1 point on a share nine times in ten, but another choice of orbitals often changes a share by 10 to 60% of itself, and typically moves a centre by 0.1 eV, or by 0.3 for an early metal's d and 0.7 for a metal's p."}, "notes": ["Our DFT code projects the states on free atoms' orbitals, made orthogonal by Löwdin's method, and our own script averages over energy, so counts and shares are approximate.", "A shell's centre is the mean energy of the middle 80% of its filled states, over all its element's atoms, and its marks are the means around their 10% and 90% points. Its count includes its share of the bonds, so a formally empty shell has one too.", "What a shell has below the lowest energy that is counted, as in the 2s bands of N, O and F, is left out, so its count can be short.", "Energies are from the Fermi level, and states are counted down to −12 eV. A shell may have gaps between its marks, so its centre is a mean and needn't be a level. Weight in a distant band can pull a mark far out, and the centre too.", "Densities of states are of both spins, and are converged to about 5%, except beside narrow peaks and in dips. Those at the Fermi level are averaged over about 0.1 eV, so beside a steep edge they take in its tail.", "The empty d shell of Ca is projected on for the shares, and not for the counts.", "The d shell of Ca is wide enough to take in part of the neighbours' states, so its weight at the Fermi level can be too high."], "caution": "Some of these results are doubtful; see the notes after them.", "values": {"filled_shells": {"Cu 3d": {"electrons_per_atom": 9.9, "centre_eV": -2.48, "lower_mark_eV": -2.8, "upper_mark_eV": -2.1}, "Ag 4d": {"electrons_per_atom": 9.9, "centre_eV": -5.01, "lower_mark_eV": -5.3, "upper_mark_eV": -4.5}, "N 2p": {"electrons_per_atom": 4.8, "centre_eV": -1.68, "lower_mark_eV": -2.6, "upper_mark_eV": -1.2}}, "states_at_the_fermi_level_per_eV_per_atom": 0.11, "mean_states_per_eV_per_atom_in_ranges_from_the_fermi_level": {"−1.5 to 0 eV": 0.53, "−0.3 to 0 eV": 0.11, "0 to 0.3 eV": 0.14, "0 to 1.5 eV": 0.34}, "shares_at_the_fermi_level_percent": {"Ca 3d": 31, "N 2p": 14, "Cu 3d": 2, "Ag 4d": 1, "the rest": 52}, "states_at_the_fermi_level_per_eV_per_atom_of_its_element": {"Ca 3d": 0.069, "Cu 3d": 0.017, "Ag 4d": 0.01, "N 2p": 0.064}}, "structure": {"cell": {"a": 4.84, "b": 3.558, "c": 18.238}, "sites": [["Ca", "2a", 0, 0, 0], ["Ca", "2a", 0, 0, 0.1786], ["Ca", "2b", 0.5, 0, 0.3892], ["Ca", "2b", 0.5, 0, 0.5671], ["Cu", "2a", 0, 0, 0.8157], ["Ag", "2b", 0.5, 0, 0.7508], ["N", "2a", 0, 0, 0.591], ["N", "2b", 0.5, 0, 0.9763]], "relaxed_in": "r²SCAN", "starting_structure": "a calculated one from the Open Quantum Materials Database"}, "ground_state": {"method": "r²SCAN", "program": "our DFT code", "energy_above_hull_meV_per_atom": 61, "magnetic_order": "none"}, "notes_on_the_results": {"notes": ["Within 1.5 eV of the Fermi level the density of states, per eV and atom and averaged over about 0.1 eV, is highest (2.13) at −1.40 eV. It stays above half of that from −1.68 to −1.23 eV, which reaches beyond those 1.5 eV. Within 1.5 eV of the Fermi level it is lowest (0.078) at −0.05 eV.", "The rest of the states lies in shells that aren't named, such as most elements' outer s, or in no orbital, as between the atoms. At the Fermi level it is so large that the named shells are a poor description. Most metals' empty p shells aren't projected on, so their neighbours' counts and shares take in part of that weight.", "The remaining notes are on the crystal's structure and ground state.", "The ground state's bands, in r²SCAN, touch or overlap only slightly, and that functional can close a real gap."]}, "run_times": {"this_property": ["Our DFT code, r²SCAN single point with density of states, 2 runs (8 atoms, 800 k-points, 5,054-point k-mesh for the density of states): 67 to 78 s each on 16 vCPUs (AMD EPYC).", "Of these, the runs added for the analysis of the shells (methods run: r²SCAN) used 18 vCPU-minutes.", "Of these, the runs added for the analysis of the Fermi level (methods run: r²SCAN) used 21 vCPU-minutes.", "A calculation may also rest on runs that weren't added for it."]}}